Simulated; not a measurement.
{"formula": "V3Fe", "space_group": "Fm-3m", "property": "Bader charges", "method": {"name": "r²SCAN, with Bader's analysis of the density", "program": "our DFT code", "known_error": "In our tests on over 100 crystals, our DFT code's and VASP's mean charges of an element differed by 0.01 e in the median, and by about 0.3 e at most, in perchlorates, where our DFT code's match a calculation with all the electrons."}, "notes": ["Sites are numbered by element in the order of the structure's list, and are given only where an element's atoms differ by 0.05 e or more.", "A Bader charge is not an oxidation state: in a salt it's usually smaller, and in an alloy it also counts how the atoms share the space.", "Our own script averages the atoms' charges, and gives any maximum of the density on a bond between two like atoms of a non-metal or metalloid to those atoms.", "Electrons between the atoms, as in an electride, count as an atom's unless the density has a maximum there.", "The remaining notes are on the crystal's structure and ground state.", "r²SCAN puts the magnetic metals Cr, Fe and Co too low in energy beside many of their compounds, so one that has been made can seem unstable, most of all where that element is among its competing phases.", "r²SCAN can give a metal moments that are too large, or that the real one lacks, and can choose the wrong order."], "caution": "The crystal's structure or ground state is in some doubt; see the notes after the results.", "values": {"mean_charges_e": {"V": 0.41, "Fe": -1.23}, "charges_of_unlike_sites_e": {"V1": 0.2, "V2": 0.51}, "mean_basin_volumes_Å3": {"V": 11.6, "Fe": 15.7}}, "structure": {"cell": {"a": 5.861}, "sites": [["V", "4a", 0, 0, 0], ["V", "8c", 0.25, 0.25, 0.25], ["Fe", "4b", 0.5, 0.5, 0.5]], "relaxed_in": "r²SCAN", "starting_structure": "a calculated one from the Open Quantum Materials Database"}, "ground_state": {"method": "r²SCAN", "program": "our DFT code", "energy_above_hull_meV_per_atom": 23, "magnetic_order": "ferrimagnetic"}, "notes_on_the_results": {"notes": ["The remaining notes are on the crystal's structure and ground state.", "The crystal lies 23 meV per atom above another structure of this formula, one built by analogy with a form of Mn₃Fe, in space group P4/mmm.", "Another structure of this formula, one from the Materials Project in space group Pm-3n, lies 10 meV per atom below the crystal."]}, "run_times": {"this_property": ["Our DFT code, r²SCAN single point with Bader charges (4 atoms, 16×16×16 k-mesh, spin-polarised): 31 s on 4 vCPUs (AMD EPYC)."]}}